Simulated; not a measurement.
{"material": "amorphous SiO₂/largely crystalline HfO₂ with an oxide layer of 50% Ga and 50% Sr", "family": "dipole layers between amorphous silica and largely crystalline hafnia", "design": {"dopant": "Sr", "codopant": "Ga", "share": 50}, "added_cations_1e14_per_cm2": {"Ga": 3.63, "Sr": 3.63}, "method": "Learned potentials made this structure. NEP89 quenched the two films, and PET-MAD relaxed them, and then, with every mass set to 25 u, melted the middle of the stack at 5000 K, held it at 3200 K for 4.5 ps, cooled it to 1400 K in 9 ps and then to 100 K, and relaxed it. r²SCAN at 500 eV (PAW, Γ point, dipole correction) then relaxed it for up to 12 steps, towards 0.12 eV/Å. Atoms tagged 0 stayed where the potentials put them, and those tagged 2 moved as one body. The undoped stacks' and crystalline oxides' values were calculated beforehand in the DFT code, with the same PAW files. A threshold shift is the vacuum step of a blank, which is the same stack with a layer of HfO₂, less this stack's.", "check_against_measurements": "This method missed its check: for six elements, differences between mean shifts were 0.32 V off, where 0.25 was allowed and predicting no change gives 0.44. That supports a large change's direction, and not its size. The other quantities are unchecked. No measured shift was compared for Ga. Measured with Sr alone, in other stacks: the most negative of five caps of unknown dose (Kirsch et al., Applied Physics Letters, 2008), whose shifts were 0.25 to 0.6 V in size (Sivasubramani et al., VLSI Symposium 2007).", "limits": "There is no silicon channel, gate metal or fixed charge, and the layer was put at the interface by hand. The potentials have no explicit long-range electrostatics. PET-MAD's energies favour large dipoles more than r²SCAN's do, so it probably exaggerates differences between layers. The slab's free faces can set its gap. The melt's height is fixed by an assumed volume for each oxide, which the added thickness mostly repeats.", "note": "This is one small glass. Its step scatters from glass to glass by 0.6 to 1.2 V, depending on the layer, so only the mean of many is a prediction. A state's shares are as the DFT code divides it among the atoms, and another division would give other shares.", "zero_of_the_shifts": "The blank only adds HfO₂ to HfO₂, which should shift nothing, yet its vacuum step lies 0.26 ± 0.05 V from that of the stack with no layer, for an unknown cause. So the zero of these shifts is unsure by about that much, and those from the blank were mostly more negative than the measured ones.", "threshold_shift_of_all_cells_V": {"mean": -0.615, "standard_error": 0.08, "cells": 128, "mean_from_the_stack_with_no_layer": -0.35}, "r2SCAN": {"vacuum_step_hafnia_less_silica_eV": -1.331, "slab_gap_eV": 4.292, "highest_filled_state_shares": {"O": 0.94, "Si": 0.01, "Hf": 0.05, "Sr": 0.0, "Ga": 0.0}, "lowest_empty_state_shares": {"O": 0.6, "Si": 0.07, "Hf": 0.09, "Sr": 0.09, "Ga": 0.15}, "threshold_shift_V": 0.597, "largest_force_left_eV_per_angstrom": 0.06, "dopants": {"Ga": {"effective_coordination_number": 4.14, "oxygen_bond_angstrom": 1.858, "share_of_its_oxygens_on_Si": 0.67, "share_of_its_oxygens_on_Hf": 0.33}, "Sr": {"effective_coordination_number": 5.71, "oxygen_bond_angstrom": 2.566, "share_of_its_oxygens_on_Si": 0.7, "share_of_its_oxygens_on_Hf": 0.45}}, "Si_O_Si_bridges": 39, "oxygens_on_one_Si": 18, "O_O_bonds": 0}, "structure_from_the_learned_potentials": {"cell_angstrom": [10.5, 10.5, 29.0], "elements": "O O Si O O O O O O O Si O O O Si Si O O Si Si O O Si Si O O Si O Si Si O Si Si Si Si Si O Si Si O Si O Si O O O O O Si O O O O O O Si O O O O O O O Si O O Si O O O O O O Hf Hf Hf O O O Hf O O O O O Hf O O O Hf Hf Hf O O O Hf O O O O O Hf O O O O O O O Hf O O O O Hf O Hf O O Hf Hf O O O Hf O O O O O Hf O Hf Hf Hf Hf O Hf O O O Hf O Hf Sr O O O Sr O Ga O Ga O O Ga Sr O Sr O O Ga", "tags": "101000101101001011110110100000111000111111111010111100001000001000010111221122212111221111121222212112122121221211111212211122222221111211122221111111111111111111", "positions_angstrom": [[8.423, 8.691, 10.16], [10.096, 2.97, 6.173], [8.22, 6.647, 13.836], [10.276, 7.886, 8.296], [8.275, 9.634, 7.653], [0.673, 5.413, 7.415], [8.067, 4.391, 10.596], [6.567, 9.819, 5.508], [1.319, 6.394, 9.867], [8.887, 0.391, 12.812], [7.968, 6.648, 6.522], [4.761, 4.58, 13.462], [10.433, 0.871, 7.718], [6.603, 4.826, 8.514], [10.423, 7.736, 15.564], [10.237, 1.318, 6.163], [3.331, 7.914, 16.15], [4.683, 4.173, 16.06], [9.946, 1.477, 12.407], [1.718, 5.047, 10.656], [8.426, 7.992, 5.666], [3.104, 1.648, 10.981], [4.391, 5.384, 12.07], [3.906, 7.888, 8.072], [0.99, 0.863, 12.313], [9.047, 0.356, 5.538], [1.273, 0.52, 8.548], [5.052, 3.951, 6.692], [8.095, 9.594, 6.04], [8.754, 8.41, 8.605], [5.329, 4.722, 10.91], [2.153, 0.314, 11.318], [3.017, 2.578, 9.632], [2.573, 0.771, 6.009], [4.541, 2.48, 7.143], [5.128, 10.182, 6.173], [9.848, 7.742, 17.027], [7.156, 1.928, 16.018], [7.272, 8.059, 11.134], [6.124, 9.11, 11.569], [6.707, 5.146, 10.094], [3.096, 9.711, 12.01], [2.359, 9.195, 16.24], [2.718, 4.149, 9.768], [4.467, 6.975, 12.335], [2.347, 10.496, 7.444], [10.137, 2.538, 13.681], [4.578, 6.407, 7.923], [9.491, 3.647, 10.228], [0.284, 4.364, 10.945], [6.74, 6.724, 10.417], [9.52, 2.203, 10.978], [7.896, 7.128, 8.091], [5.435, 1.147, 6.855], [3.135, 2.264, 6.347], [9.962, 4.317, 7.135], [2.097, 3.872, 16.125], [4.354, 2.448, 8.75], [2.32, 7.533, 7.833], [6.473, 6.124, 6.165], [8.878, 5.3, 6.412], [1.109, 0.936, 5.328], [4.09, 8.427, 9.56], [0.96, 6.769, 8.308], [9.624, 3.639, 8.582], [4.681, 8.892, 7.058], [5.628, 5.337, 7.316], [1.702, 2.051, 8.889], [3.78, 10.468, 5.249], [7.895, 7.578, 12.554], [2.012, 2.015, 17.988], [1.384, 10.237, 9.957], [5.751, 5.706, 21.74], [7.006, 2.204, 23.322], [8.653, 3.952, 18.394], [5.858, 2.26, 19.592], [8.474, 5.708, 21.927], [5.752, 2.204, 21.74], [5.714, 0.455, 23.696], [3.337, 3.971, 17.848], [5.712, 7.46, 23.696], [9.786, 2.226, 18.234], [4.553, 5.732, 18.16], [0.981, 8.986, 15.361], [0.459, 3.956, 23.688], [9.59, 7.456, 22.215], [0.715, 6.346, 15.267], [1.934, 3.968, 19.549], [7.073, 0.571, 19.648], [3.349, 0.487, 18.417], [8.61, 0.463, 18.27], [7.008, 9.202, 23.322], [10.309, 10.078, 17.892], [3.226, 2.207, 21.936], [5.754, 9.201, 21.738], [9.589, 3.956, 22.214], [0.46, 0.455, 23.689], [9.849, 7.528, 19.976], [8.476, 9.205, 21.928], [4.628, 3.939, 20.04], [4.596, 7.436, 20.088], [4.338, 7.459, 22.226], [7.058, 7.392, 19.888], [8.156, 7.454, 23.745], [2.901, 3.956, 23.748], [1.901, 7.494, 19.765], [5.713, 3.958, 23.697], [4.508, 2.174, 18.031], [8.153, 3.956, 23.74], [1.751, 9.205, 23.322], [9.886, 3.952, 20.101], [0.459, 7.456, 23.689], [2.877, 0.217, 16.071], [7.17, 3.854, 19.785], [5.954, 5.633, 19.624], [4.588, 0.531, 20.083], [0.773, 2.194, 19.631], [0.502, 5.7, 21.732], [7.348, 3.316, 15.032], [1.752, 5.704, 23.32], [7.008, 5.706, 23.321], [2.073, 5.834, 17.802], [1.918, 0.389, 19.891], [7.627, 9.115, 18.13], [9.589, 0.457, 22.216], [3.224, 9.208, 21.936], [2.9, 0.456, 23.751], [3.224, 5.708, 21.934], [0.499, 2.204, 21.734], [8.155, 0.454, 23.743], [4.34, 0.457, 22.227], [9.799, 0.421, 20.124], [8.538, 7.299, 18.439], [0.681, 9.301, 19.552], [6.068, 9.204, 19.632], [4.34, 3.958, 22.225], [9.695, 3.919, 16.21], [3.43, 7.454, 18.385], [4.639, 9.235, 18.223], [0.501, 9.201, 21.734], [8.472, 2.205, 21.928], [1.753, 2.205, 23.32], [2.898, 7.456, 23.749], [0.891, 5.698, 19.66], [0.427, 1.509, 16.056], [7.187, 2.422, 17.616], [2.117, 9.171, 17.902], [9.028, 5.32, 13.489], [7.376, 9.85, 14.031], [5.946, 1.148, 15.332], [6.001, 4.701, 14.942], [10.041, 5.496, 18.159], [4.352, 8.552, 11.321], [8.44, 0.904, 16.09], [6.89, 6.281, 14.705], [0.669, 5.035, 16.596], [3.065, 5.998, 14.759], [9.1, 7.822, 14.613], [3.868, 2.152, 14.854], [7.438, 5.645, 18.03], [2.704, 5.205, 11.982], [9.127, 3.819, 14.465]]}, "structure_after_r2SCAN": {"cell_angstrom": [10.5, 10.5, 29.0], "elements": "O O Si O O O O O O O Si O O O Si Si O O Si Si O O Si Si O O Si O Si Si O Si Si Si Si Si O Si Si O Si O Si O O O O O Si O O O O O O Si O O O O O O O Si O O Si O O O O O O Hf Hf Hf O O O Hf O O O O O Hf O O O Hf Hf Hf O O O Hf O O O O O Hf O O O O O O O Hf O O O O Hf O Hf O O Hf Hf O O O Hf O O O O O Hf O Hf Hf Hf Hf O Hf O O O Hf O Hf Sr O O O Sr O Ga O Ga O O Ga Sr O Sr O O Ga", "tags": "101000101101001011110110100000111000111111111010111100001000001000010111221122212111221111121222212112122121221211111212211122222221111211122221111111111111111111", "positions_angstrom": [[8.407, 8.747, 10.136], [10.096, 2.97, 6.173], [8.207, 6.868, 13.746], [10.276, 7.886, 8.296], [8.275, 9.634, 7.653], [0.673, 5.413, 7.415], [8.084, 4.5, 10.583], [6.567, 9.819, 5.508], [1.296, 6.396, 9.866], [8.822, 0.476, 12.79], [7.968, 6.648, 6.522], [4.785, 4.722, 13.403], [10.433, 0.871, 7.718], [6.603, 4.826, 8.514], [10.433, 8.041, 15.366], [10.237, 1.318, 6.163], [3.337, 8.246, 15.902], [4.689, 4.442, 15.966], [9.874, 1.551, 12.355], [1.708, 5.05, 10.643], [8.426, 7.992, 5.666], [3.074, 1.677, 10.983], [4.381, 5.473, 12.006], [3.906, 7.888, 8.072], [0.923, 0.946, 12.286], [9.047, 0.356, 5.538], [1.273, 0.52, 8.548], [5.052, 3.951, 6.692], [8.095, 9.594, 6.04], [8.754, 8.41, 8.605], [5.325, 4.793, 10.869], [2.093, 0.365, 11.328], [3.011, 2.587, 9.622], [2.573, 0.771, 6.009], [4.541, 2.48, 7.143], [5.128, 10.182, 6.173], [9.886, 8.085, 16.842], [7.114, 2.183, 15.819], [7.188, 8.18, 11.058], [6.042, 9.254, 11.428], [6.71, 5.224, 10.075], [3.026, 9.76, 12.028], [2.352, 9.517, 15.985], [2.71, 4.158, 9.754], [4.42, 7.066, 12.284], [2.347, 10.496, 7.444], [10.064, 2.698, 13.545], [4.578, 6.407, 7.923], [9.469, 3.689, 10.214], [0.285, 4.354, 10.945], [6.695, 6.81, 10.368], [9.445, 2.232, 10.912], [7.896, 7.128, 8.091], [5.435, 1.147, 6.855], [3.135, 2.264, 6.347], [9.962, 4.317, 7.135], [2.088, 4.181, 15.896], [4.354, 2.448, 8.75], [2.32, 7.533, 7.833], [6.473, 6.124, 6.165], [8.878, 5.3, 6.412], [1.109, 0.936, 5.328], [4.044, 8.458, 9.543], [0.96, 6.769, 8.308], [9.624, 3.639, 8.582], [4.681, 8.892, 7.058], [5.628, 5.337, 7.316], [1.706, 2.054, 8.872], [3.78, 10.468, 5.249], [7.743, 7.772, 12.509], [1.986, 2.342, 17.764], [1.359, 10.259, 9.965], [5.722, 6.04, 21.487], [6.977, 2.538, 23.068], [8.63, 4.267, 18.15], [5.84, 2.576, 19.346], [8.446, 6.042, 21.674], [5.723, 2.538, 21.486], [5.685, 0.789, 23.443], [3.337, 4.28, 17.653], [5.684, 7.794, 23.443], [9.75, 2.543, 18.005], [4.531, 6.081, 17.93], [0.971, 9.296, 15.116], [0.43, 4.29, 23.435], [9.562, 7.79, 21.961], [0.722, 6.655, 15.06], [1.894, 4.296, 19.331], [7.044, 0.888, 19.422], [3.323, 0.804, 18.183], [8.583, 0.77, 18.05], [6.979, 9.536, 23.068], [10.299, 10.424, 17.646], [3.198, 2.541, 21.683], [5.726, 9.535, 21.485], [9.56, 4.29, 21.96], [0.431, 0.789, 23.436], [9.82, 7.851, 19.73], [8.447, 9.539, 21.675], [4.592, 4.263, 19.768], [4.576, 7.792, 19.834], [4.31, 7.793, 21.973], [7.042, 7.713, 19.65], [8.127, 7.788, 23.491], [2.872, 4.29, 23.495], [1.878, 7.827, 19.516], [5.684, 4.292, 23.444], [4.482, 2.47, 17.801], [8.125, 4.29, 23.487], [1.722, 9.539, 23.068], [9.851, 4.289, 19.852], [0.43, 7.79, 23.436], [2.851, 0.542, 15.821], [7.136, 4.179, 19.54], [5.939, 5.96, 19.372], [4.559, 0.848, 19.837], [0.742, 2.514, 19.388], [0.473, 6.034, 21.479], [7.321, 3.545, 14.83], [1.724, 6.038, 23.067], [6.979, 6.04, 23.068], [2.055, 6.149, 17.567], [1.888, 0.697, 19.647], [7.6, 9.428, 17.887], [9.56, 0.791, 21.962], [3.195, 9.542, 21.682], [2.871, 0.79, 23.498], [3.196, 6.042, 21.681], [0.47, 2.538, 21.481], [8.126, 0.788, 23.49], [4.311, 0.791, 21.974], [9.77, 0.739, 19.878], [8.511, 7.614, 18.194], [0.654, 9.618, 19.294], [6.04, 9.524, 19.382], [4.312, 4.292, 21.971], [9.669, 4.222, 16.001], [3.405, 7.785, 18.14], [4.625, 9.568, 17.961], [0.472, 9.535, 21.48], [8.443, 2.539, 21.674], [1.724, 2.539, 23.067], [2.87, 7.79, 23.496], [0.862, 6.029, 19.414], [0.409, 1.77, 15.855], [7.145, 2.727, 17.394], [2.095, 9.491, 17.642], [9.0, 5.553, 13.325], [7.226, 10.012, 13.988], [5.889, 1.401, 15.171], [6.016, 4.946, 14.865], [10.013, 5.814, 17.911], [4.292, 8.65, 11.288], [8.395, 1.169, 15.897], [6.922, 6.509, 14.683], [0.656, 5.33, 16.369], [3.067, 6.278, 14.593], [9.096, 8.073, 14.443], [3.854, 2.49, 14.637], [7.412, 5.965, 17.787], [2.702, 5.245, 11.954], [9.096, 4.037, 14.273]]}, "run_times": ["melt and quench of 2 cells with the learned potential PET-MAD, 64 runs (162 atoms): 2,303 to 5,479 s each on 4 vCPUs (AMD EPYC, Intel Xeon).", "r²SCAN relaxation, 128 runs (162 atoms): 106 to 926 s each on 16 vCPUs (AMD EPYC, Intel Xeon).", "HSE06 single point, 4 runs (162 atoms): 407 to 569 s each on 16 vCPUs (AMD EPYC)."]}